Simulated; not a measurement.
{"what": "Modifying a surface, as before an etch: added H, on bare Mo(110)", "coverage": "18 H atoms in the cell, which is 21.5 per nm², or 3/2 for each (1×1) cell of the unreconstructed face", "series": "The coverage changes, through 1, 3, 4, 6, 9, 12, 18 and 24 in the cell.", "method": "Plane-wave PAW DFT in our DFT code, with a smooth cutoff centred on 570 eV, a shifted 4×4 mesh, a dipole correction, and Gaussian smearing of 0.2 eV, extrapolated to zero. Slabs and gases were relaxed in r²SCAN+rVV10. RPBE and rev-vdW-DF2 are single points on the r²SCAN+rVV10 structures and lattice, and of those only rev-vdW-DF2 has dispersion. The cell keeps the untreated lattice, so a modified layer can be strained. Energies have no zero-point, thermal or spin–orbit terms, and none is a barrier. Each slab's energy had a search for lower electronic states, spin-polarised ones included. Each gas is the lowest of a few shapes, in each functional's own lowest spin, which needn't be the measured ground state.", "starting_surface": "Mo₆₀, over 83.9 Å². The slab was cut from the bulk crystal, with 5 atomic layers. The lowest 2 are held at the bulk's places.", "search": "Basin hopping with short anneals, on the learned potentials PET-MAD-XS and PET-MAD-S (1.6), which have no spin, tried 24,736 structures, with the added atoms on the surface, in its bonds and beneath it. The lowest structures at a neighbouring coverage (after a further search) and with other added elements were also tried here, first on a learned potential. The surface's own atoms could move, but none was added or lost. A structure didn't count if a molecule had come off (but for a hydride that hydrogen bonds hold), if two like added atoms had bonded, if one lay among the held atoms, or if it stood over 6 Å above the starting top. DFT calculated 16 of them and relaxed 5, with PET-MAD-S choosing the optimiser's steps. DFT ranked them without spin, apart from the few that had a search for lower states. The lowest in this cell needn't be the real surface's form, nor one that it can reach.", "known_errors": "This kind's check against measurements passed for structures, and missed for energies and levels. In r²SCAN+rVV10, 25 bond lengths of adatoms on metals, Si and Ge were off by a mean 1.3% (0.03 Å), and the commonest site was right in all 30 layers, though for I on Ni(100) the lowest structure was a rebuilt one, and not the measured overlayer. It overbound H, O, Cl and I on metals by a mean 12% of the bond to the free atom (0.41 eV in 14 cases, against a mark of 8%), and by 28% in the four with a halogen. On those 14, rev-vdW-DF2 erred by 12% and RPBE by 5%. They take the lowest calculated coverage, which can be below the measured one. In r²SCAN+rVV10, eight changes of a work function, ionisation energy or electron affinity were off by a mean 38% (0.51 eV, against a mark of 25%), and 11 of 12 measured signs were right. The largest error was 87% (2.6 eV), for O on diamond, where the search found a rebuilt layer that the real surface needn't have. Against nine measured enthalpies of reactions among main-group gases, the bare electronic energies were off by a mean 2% (0.16 eV) in r²SCAN+rVV10, 8% in RPBE, 5% in rev-vdW-DF2 and 2% in HSE06. Against four of tungsten's fluorides, which also lack spin–orbit coupling, r²SCAN+rVV10 overbound by a mean 7% (0.9 eV). Removal energies haven't been checked against measurements, and aren't etch rates. They can jump by several eV between coverages, with how well the hole heals. Of about 1,600 whose remaining atoms another calculation also reached, a fifth were over 10% lower with the rest in its lowest known form. RPBE's removal energies can be far below the others'. In one test each on Si, TiN and HfO₂, relaxing the slabs in RPBE at its own volume raised them by 1, 5 and 19% (up to 0.65 eV), which closed under a fifth of that difference. A second search, twice as hard and from another seed, ended over 0.05 eV a cell above or below the first in 3 of 78 plain overlayers, and in 33 of 76 rebuilt layers. Those 33 differed by a median 3% of the mean reaction energy (0.04 eV), and four by over 10%. On the same structures and one k-point, VASP differed from our DFT code by a mean 0.7% in both 173 reaction energies (0.01 eV) and 100 removal energies (0.03 eV). We relaxed two coverages of F on this face again in r²SCAN+rVV10, on a slab with two more free layers. That moved their mean energies from F₂ by under 1%, and their changes of the work function by at most 0.07 eV (3%).", "lowest_structure_in_r²SCAN+rVV10": "The added atoms lie on the surface, and break none of its back bonds.", "reaction_energies_eV (negative is downhill)": [{"reaction": "1/2 H₂(g) → H(surface)", "mean_from_the_starting_surface": {"r²SCAN+rVV10": -0.54, "RPBE": -0.32, "rev-vdW-DF2": -0.46}, "methods_on_its_sign": "they agree", "mean_from_12_to_18_in_the_cell": {"r²SCAN+rVV10": -0.01, "RPBE": 0.16, "rev-vdW-DF2": 0.01}}, {"reaction": "H(g) → H(surface)", "mean_from_the_starting_surface": {"r²SCAN+rVV10": -2.88, "RPBE": -2.61, "rev-vdW-DF2": -2.89}, "methods_on_its_sign": "they agree"}], "taking_off_an_atom": {"about": "The energy to take one atom of the surface into the gas, alone or with ligands from within 5 Å. PET-MAD-S ranked up to 12 unlike atoms that have enough within that reach, mostly with only their own and the nearest others, and DFT relaxed what the easiest of those left behind. That had no further search, so each value is an upper bound on its reaction's energy in this cell. A lone atom was taken from a modified site. Bonds and moves are net changes, since a like atom can drop into the hole. Only these products were tried.", "from_this_surface": [{"leaves_as": "Mo(g)", "its_unpaired_electrons_in_r²SCAN+rVV10": 6, "energy_eV": {"r²SCAN+rVV10": 6.17, "RPBE": 5.81, "rev-vdW-DF2": 6.96}, "methods_on_the_sign": "they agree", "bonds_cut": {"Mo–Mo": 6, "Mo–H": 4}, "net_bonds_gained_by_the_rest": {"Mo–H": 8}, "atoms_tried": 3, "largest_move_of_the_rest_Å": 1.33}], "from_the_starting_surface": [{"leaves_as": "Mo(g)", "its_unpaired_electrons_in_r²SCAN+rVV10": 6, "energy_eV": {"r²SCAN+rVV10": 7.62, "RPBE": 7.07, "rev-vdW-DF2": 8.24}, "methods_on_the_sign": "they agree", "bonds_cut": {"Mo–Mo": 6}, "atoms_tried": 1, "largest_move_of_the_rest_Å": 0.08}]}, "the_modified_layer": {"about": "All in r²SCAN+rVV10, as means over each group. For the surface's own atoms, two numbers are the values before and after the modification. Bonds are judged by distance. A back bond joins two of the starting surface's atoms, other than H and terminal groups, and counts as broken once it's 25% longer or another atom has gone into it. ICOHP (more negative for a stronger covalent bond, and not a bond energy) and the bond order ICOBI come from our DFT code's own, still provisional projection, and compare only between bonds of the same elements. Bader's charges are left out where their basins are in doubt. Löwdin's depend on the projection, and show only trends.", "added_atoms": [{"atoms": "12 H, bonded to 2 Mo", "height_over_those_Å": 1.24, "Bader_charge_e": -0.36, "Löwdin_charge_e": -0.16, "H–Mo": {"length_Å": 1.873, "range_Å": [1.84, 1.9], "ICOHP_eV": -2.02, "ICOBI": 0.33}}, {"atoms": "6 H, bonded to 3 Mo", "height_over_those_Å": 0.95, "Bader_charge_e": -0.41, "Löwdin_charge_e": -0.14, "H–Mo": {"length_Å": 1.915, "ICOHP_eV": -1.7, "ICOBI": 0.24}}], "lowest_and_highest_added_atom_over_the_starting_top_Å": [1.0, 1.41], "mean_distance_to_the_nearest_like_added_atom_Å": {"H": 2.05}, "the_surface's_atoms": [{"atoms": "3 Mo, bonded to 2 H of the added atoms", "rise_Å": -0.07, "Bader_charge_e": [-0.07, 0.39], "change_of_Löwdin_charge_e": 0.26, "back_bonds_an_atom": {"before": 6.0, "kept": 6.0}, "kept_back_bonds": {"to": "Mo", "length_Å": [2.695, 2.678], "ICOHP_eV": [-2.27, -2.08], "ICOBI": [0.627, 0.542]}}, {"atoms": "9 Mo, bonded to 4 H of the added atoms", "rise_Å": 0.15, "Bader_charge_e": [-0.07, 0.57], "change_of_Löwdin_charge_e": 0.23, "back_bonds_an_atom": {"before": 6.0, "kept": 6.0}, "kept_back_bonds": {"to": "Mo", "length_Å": [2.695, 2.74], "ICOHP_eV": [-2.27, -1.84], "ICOBI": [0.627, 0.463]}}], "broken_back_bonds_in_the_cell": 0}, "levels_eV": {"work_function_before_and_after": {"r²SCAN+rVV10": [4.66, 4.97], "RPBE": [4.38, 4.75], "rev-vdW-DF2": [4.78, 5.06]}, "its_change": {"r²SCAN+rVV10": 0.31, "RPBE": 0.37, "rev-vdW-DF2": 0.29}}, "other_structures": {"others_that_r²SCAN+rVV10_relaxed_to_within_0.01_to_0.2_eV_a_cell": 0, "some_with_other_sites_or_bonds (which needn't be the next lowest)": [{"r²SCAN+rVV10_energy_above_this_one_eV_a_cell": 0.23, "added_atoms": "10 H bonded to 3 Mo; 7 H bonded to 2 Mo; 1 H bonded to 4 Mo, with at least one of those over 0.6 Å above it. Broken bonds of the surface's own: 0."}]}, "structure": {"about": "Relaxed in r²SCAN+rVV10, in Cartesian Å, and without its 36 deepest atoms.", "cell": [[10.428, 0.0, 0.0], [-3.792, 8.044, 0.0], [0.0, 0.0, 28.0]], "added": ["H 3.33 2.92 12.21", "H 8.07 0.24 12.21", "H -1.41 5.60 12.21", "H 2.48 4.73 12.21", "H 7.22 2.05 12.21", "H -2.26 7.41 12.21", "H 5.20 1.10 12.21", "H 6.15 6.47 12.21", "H 0.46 3.78 12.21", "H 7.00 4.65 12.21", "H 2.26 7.33 12.21", "H 1.31 1.97 12.21", "H 4.06 6.12 11.80", "H 8.80 3.44 11.80", "H 3.12 0.76 11.80", "H -0.27 0.58 11.80", "H 5.41 3.26 11.80", "H 0.67 5.94 11.80"], "others": ["Mo 1.90 3.35 11.04", "Mo 6.64 0.67 11.04", "Mo -2.84 6.03 11.04", "Mo 7.11 3.35 10.91", "Mo 1.42 0.67 10.91", "Mo 2.37 6.03 10.91", "Mo 5.21 7.37 10.91", "Mo 4.26 2.01 10.91", "Mo -0.47 4.69 10.91", "Mo -0.95 2.01 10.73", "Mo 4.74 4.69 10.73", "Mo 0.00 7.37 10.73", "Mo 8.06 1.34 8.69", "Mo -1.42 6.70 8.69", "Mo 3.32 4.02 8.69", "Mo 6.16 5.36 8.69", "Mo 0.47 2.68 8.69", "Mo 1.42 8.04 8.69", "Mo 3.78 6.74 8.67", "Mo 5.70 2.65 8.67", "Mo -1.91 4.06 8.67", "Mo 6.65 8.01 8.67", "Mo 2.83 1.38 8.67", "Mo 0.96 5.33 8.67"]}, "run_times": ["r²SCAN+rVV10 relaxation of the starting surface in our DFT code, with other functionals' single points (60 atoms): 2,404 s on 16 vCPUs (AMD EPYC).", "r²SCAN+rVV10 relaxations of a gas in our DFT code, with other functionals' single points, 3 runs (1 to 2 atoms): 29 to 924 s each on 8 vCPUs (AMD EPYC).", "relaxations with the treatment undone, on the learned potential PET-MAD-S (1.6): 27 s on 32 vCPUs (AMD EPYC).", "r²SCAN+rVV10 relaxations of the surfaces that products leave behind, in our DFT code, with other functionals' single points, 2 runs (59 to 77 atoms): 1,392 to 1,558 s each on 32 vCPUs (AMD EPYC).", "basin hopping on the learned potentials PET-MAD-XS and PET-MAD-S (1.6), 3 runs (78 atoms): 1,682 to 2,031 s each on 16 vCPUs (AMD EPYC, Intel Xeon).", "r²SCAN+rVV10 relaxations of a coverage's candidates in our DFT code, with other functionals' single points (78 atoms): 3,241 s on 32 vCPUs (AMD EPYC).", "relaxations with a learned potential, and not DFT (78 atoms): 4 s on one shared H100."]}